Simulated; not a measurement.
{"formula": "Cu2HfTe2S", "space_group": "C2/m", "property": "band gap", "method": {"name": "HSE06, without phonons or spin–orbit coupling, but for the values that name the coupling", "program": "dft", "known_error": "In our tests on nine compounds of Cu with an early transition metal, HSE06 was usually too wide, by 0.3 eV on average, and in two such oxides of Ag it was within 0.25."}, "notes": ["HSE06's band edges were sought on its k-mesh, at points where the ground state's bands lie at or near their edges, and where its own levels pointed to a narrower gap. So a place that symmetry doesn't fix is usually taken from those bands, and is only rough.", "The change that spin–orbit coupling makes to the gap is from HSE06 made self-consistent with it.", "Coordinates of k are in the reciprocal axes of the conventional cell."], "values": {"band_gap_eV": 1.01, "gap_type": "indirect", "valence_top_at": "Γ", "conduction_bottom_at": "zone-boundary point k = (0, 0, 0.5)", "least_direct_gap_eV": 1.19, "least_direct_gap_at": "near k = (0.11, 0, 0.17)", "band_gap_with_spin_orbit_eV": 0.88, "least_direct_gap_with_spin_orbit_eV": 1.13}, "structure": {"cell": {"a": 19.547, "b": 3.986, "c": 7.227, "beta": 98.42}, "sites": [["Cu", "4i", 0.0415, 0, 0.1614], ["Cu", "4i", 0.2872, 0, 0.5772], ["Hf", "4i", 0.3608, 0, 0.9498], ["Te", "4i", 0.2505, 0, 0.2161], ["Te", "4i", 0.4209, 0, 0.625], ["S", "4i", 0.083, 0, 0.8789]], "relaxed_in": "r²SCAN", "starting_structure": "a calculated one from the Open Quantum Materials Database"}, "ground_state": {"method": "r²SCAN", "program": "dft", "energy_above_hull_meV_per_atom": 26, "band_gap_eV": 0.56, "band_gap_with_spin_orbit_eV": 0.48, "magnetic_order": "none"}, "run_times": {"this_property": ["HSE06 single point with band energies, 2 runs (12 atoms): 25 s (15 k-points, bands at 2 k-points) and 73 s (64 k-points, bands at 5 k-points) on 16 vCPUs (AMD EPYC).", "HSE06 single point (12 atoms, 64 k-points): 3.7 min on 16 vCPUs (AMD EPYC).", "HSE06+SOC single point with band energies (12 atoms, 15 k-points, bands at 2 k-points): 2.0 min on 32 vCPUs (AMD EPYC).", "Together these used 2.5 vCPU-hours."]}}